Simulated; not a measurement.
{"series": "Adatoms on Cu(111) with a quarter monolayer of N", "what_changes": "the adatom", "about": "These values are gathered from the members' own records, and the series may have further members that aren't given here. A pair of members is compared in the methods that have both. The methods disagree on it if two put it in opposite orders, each by more than any stated margin, and it's otherwise too close to tell if one is within that margin. Signs are counted likewise. A percentage is null where the mean size is within the margin. Agreement between methods doesn't show that they're right.", "quantities": [{"quantity": "adsorption energy, in eV", "methods_and_checks": ["Plane-wave PAW in the DFT code. Sites and paths were searched on a learned potential that was corrected to each member's first method, and were converged in every semilocal one, while any hybrid's values are single points. An adsorption energy is from the clean slab and the free atom, and is negative where the atom binds. Against 26 measured adsorption energies of metal atoms, nearly all on metals, r²SCAN+rVV10's median error is 26% (0.53 eV; always guessing the measured median gives 15%), and it binds too strongly in 21. That misses our mark of 10%."], "members": [{"member": "Co", "note": "Its own record lists a doubt, and the adatom is only metastable on the surface. A rearranged structure has an adsorption energy of -5.55 eV in r²SCAN+rVV10.", "r²SCAN+rVV10": -5.219, "PBEsol": -6.066, "RPBE": -4.663}, {"member": "Cu", "r²SCAN+rVV10": -4.189, "PBEsol": -4.099, "RPBE": -3.049}, {"member": "Mo", "note": "Its own record lists a doubt, and the adatom is only metastable on the surface. A rearranged structure has an adsorption energy of -8.59 eV in r²SCAN+rVV10.", "r²SCAN+rVV10": -8.201, "PBEsol": -9.071, "RPBE": -7.833}, {"member": "Ru", "note": "Its own record lists a doubt, and the adatom is only metastable on the surface. A rearranged structure has an adsorption energy of -7.16 eV in r²SCAN+rVV10.", "r²SCAN+rVV10": -6.946, "PBEsol": -7.917, "RPBE": -6.481}, {"member": "W", "note": "Its own record lists a doubt, and the adatom is only metastable on the surface. A rearranged structure has an adsorption energy of -10.76 eV in r²SCAN+rVV10.", "r²SCAN+rVV10": -10.287, "PBEsol": -10.85, "RPBE": -9.603}], "agreement": {"margin": 0.02, "all methods": {"on_each_member's_sign": {"agree": 5, "disagree": 0}, "on_each_pair's_order": {"agree": 10, "disagree": 0}}, "PBEsol against r²SCAN+rVV10": {"on_each_member's_sign": {"agree": 5, "disagree": 0}, "on_each_pair's_order": {"agree": 10, "disagree": 0}, "mean_difference": -0.632, "mean_absolute_difference_as_percent_of_the_mean_size": 9.6, "mean_absolute_difference_in_changes_between_members_as_percent_of_their_mean_size": 16.0}, "RPBE against r²SCAN+rVV10": {"on_each_member's_sign": {"agree": 5, "disagree": 0}, "on_each_pair's_order": {"agree": 10, "disagree": 0}, "mean_difference": 0.643, "mean_absolute_difference_as_percent_of_the_mean_size": 9.2, "mean_absolute_difference_in_changes_between_members_as_percent_of_their_mean_size": 11.6}}}]}